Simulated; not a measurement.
{"formula": "Ca2BrCl3", "space_group": "C2/m", "property": "spin–orbit splittings at the band edges", "method": {"name": "r²SCAN with spin–orbit coupling", "program": "dft", "known_error": "In our tests on 11 semiconductors with no atom heavier than tellurium, r²SCAN's split-off energies were typically 5% under the measured ones (in Carrier and Wei, arXiv:cond-mat/0403409), while its gaps are usually too narrow, and its spin splittings have had only one test against measurement (Sakano et al., arXiv:1205.3005)."}, "notes": ["The bands, and so the gap, were made self-consistent with spin–orbit coupling, with no atom moved.", "The crystal has an inversion, which with time reversal keeps every level twofold, so no band's spins are split.", "Coordinates of k are in the reciprocal axes of the conventional cell.", "The remaining notes are on the crystal's structure and ground state.", "The gap of a halide in r²SCAN+rVV10 is typically 25 to 35% too narrow, by our tests."], "values": {"r²SCAN_gap_without_the_coupling_eV": 5.44, "r²SCAN_gap_with_the_coupling_eV": 5.38, "valence_top_at": "Γ", "conduction_bottom_at": "zone-boundary point k = (1, 0, 0)", "valence_spin_splitting_meV": 0, "valence_spin_splitting_coefficient_α_eV_Å": 0, "conduction_spin_splitting_meV": 0, "conduction_spin_splitting_coefficient_α_eV_Å": 0}, "structure": {"cell": {"a": 16.473, "b": 4.148, "c": 11.64, "beta": 121.57}, "sites": [["Ca", "4i", 0.1286, 0, 0.3671], ["Ca", "4i", 0.3762, 0, 0.1057], ["Br", "4i", 0.065, 0, 0.6936], ["Cl", "4i", 0.1971, 0, 0.0733], ["Cl", "4i", 0.3175, 0, 0.4525], ["Cl", "4i", 0.4345, 0, 0.8176]], "relaxed_in": "r²SCAN+rVV10", "starting_structure": "a calculated one from the Alexandria database"}, "ground_state": {"method": "r²SCAN+rVV10", "program": "dft", "energy_above_hull_meV_per_atom": 23, "magnetic_order": "none"}, "notes_on_the_results": {"notes": ["Without the coupling, neither edge is a threefold level that lies clear of the other bands, so no split-off energy is given."]}, "run_times": {"this_property": ["r²SCAN single point, 2 runs (12 atoms): 20 s (36 k-points) and 35 s (120 k-points) on 4 vCPUs (Intel Xeon).", "r²SCAN single point with band energies (12 atoms, 36 k-points, bands at 51 k-points): 9 s on 16 vCPUs (Intel Xeon).", "r²SCAN single point with band energies, 2 runs (12 atoms, 36 k-points): 21 s (bands at 11 k-points) and 40 s (bands at 21 k-points) on 4 vCPUs (Intel Xeon).", "r²SCAN+SOC single point with band energies (12 atoms, 36 k-points, with a search for the band edges over many further k-points): 20 s on 16 vCPUs (Intel Xeon).", "Together these used 15 vCPU-minutes."]}}